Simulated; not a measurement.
{"formula": "AmCdBi2", "space_group": "I4/mmm", "property": "orbital make-up of the electronic states", "method": {"name": "r²SCAN+rVV10, with Löwdin's projections of the states", "program": "our DFT code", "known_error": "In our tests on 61 crystals, our DFT code and VASP agreed within 0.05 eV on a centre and 1 point on a share nine times in ten, but another choice of orbitals often changes a share by 10 to 60% of itself, and typically moves a centre by 0.1 eV, or by 0.3 for an early metal's d and 0.7 for a metal's p."}, "notes": ["Our DFT code projects the states on free atoms' orbitals, made orthogonal by Löwdin's method, and our own script averages over energy, so counts and shares are approximate.", "A shell's centre is the mean energy of the middle 80% of its filled states, over all its element's atoms, and its marks are the means around their 10% and 90% points. Its count includes its share of the bonds, so a formally empty shell has one too.", "In our tests against measurement (in arXiv:1505.05245 and arXiv:2007.11150), r²SCAN put the d states of Zn and Cd 1.6 to 3.2 eV too high.", "Energies are from the Fermi level, and states are counted down to −12 eV, or −17 for Am 6d, Cd 4d, Bi 6s and Bi 6p. A shell may have gaps between its marks, so its centre is a mean and needn't be a level. Weight in a distant band can pull a mark far out, and the centre too.", "In reality the 5f states of Am are much changed by spin–orbit coupling and by correlation, which are left out, so their figures are only a rough guide.", "Densities of states are of both spins, and are converged to about 5%, except beside narrow peaks and in dips. Those at the Fermi level are averaged over about 0.1 eV, so beside a steep edge they take in its tail.", "The rest of the states lies in shells that aren't named, such as most elements' outer s, or in no orbital, as between the atoms. Most metals' empty p shells aren't projected on, so their neighbours' counts and shares take in part of that weight.", "The d shell of Am is wide enough to take in part of the neighbours' states, so its weight in the filled states and at the Fermi level can be too high.", "These states are calculated without spin–orbit coupling, which would split Bi 6p.", "The remaining notes are on the crystal's structure and ground state.", "One compound that might be among its lowest competing phases, Am₂₁Cd₄Bi₁₈ (structure by analogy, space group C2/m, with 86 atoms in its primitive cell), went uncalculated, so the energy above the hull may be too low.", "Rough estimates, from structures that learned potentials relaxed, put some other structures of this formula higher, and DFT didn't calculate them.", "Nearly all the compounds of Am from which the hull is built are copies of like elements' compounds, so a missing competing phase is likelier than usual.", "A partly filled 5f shell has several states in r²SCAN, and a calculation can end in one that is up to 0.1 eV per atom above the lowest, with another gap and another ranking of the magnetic orders. In our tests, r²SCAN's volumes for metals with moments on americium ran from 4 to 15% too large. In our tests against measurement, r²SCAN bound trivalent americium too weakly, by about 0.8 eV for each Am atom, and tetravalent by 0.4. So it can make americium divalent where it really isn't.", "The ground state's moments on americium are the spins alone, without the orbital moments that spin–orbit coupling brings. In trivalent americium, the usual kind, the orbital moment cancels the spin, so americium may really have no moment.", "DFT can miss strong correlation in the 5f bands of americium, so the real states at the Fermi level may be quite different.", "r²SCAN+rVV10 can give a metal moments that are too large, or that the real one lacks, and can choose the wrong order."], "values": {"filled_shells": {"Am 6d": {"electrons_per_atom": 2.2, "centre_eV": null, "lower_mark_eV": null, "upper_mark_eV": -0.8}, "Am 5f": {"electrons_per_atom": 6.8, "centre_eV": -0.73, "lower_mark_eV": -1.2, "upper_mark_eV": -0.5}, "Cd 4d": {"electrons_per_atom": 10.0, "centre_eV": -9.58, "lower_mark_eV": -9.9, "upper_mark_eV": -9.3}, "Bi 6s": {"electrons_per_atom": 1.7, "centre_eV": -11.13, "lower_mark_eV": -12.2, "upper_mark_eV": -7.1}, "Bi 6p": {"electrons_per_atom": 3.4, "centre_eV": -2.76, "lower_mark_eV": -5.5, "upper_mark_eV": -1.0}}, "states_at_the_fermi_level_per_eV_per_atom": 0.4, "mean_states_per_eV_per_atom_in_ranges_from_the_fermi_level": {"−1.5 to 0 eV": 1.43, "−0.3 to 0 eV": 0.35, "0 to 0.3 eV": 0.3, "0 to 1.5 eV": 0.46}, "shares_at_the_fermi_level_percent": {"Bi 6p": 42, "Am 5f": 36, "Am 6d": 12, "Bi 6s": 3, "the rest": 6}, "states_at_the_fermi_level_per_eV_per_atom_of_its_element": {"Am 6d": 0.2, "Am 5f": 0.57, "Cd 4d": 0.006, "Bi 6s": 0.025, "Bi 6p": 0.34}}, "structure": {"cell": {"a": 4.615, "c": 21.306}, "sites": [["Am", "4e", 0, 0, 0.1168], ["Cd", "4d", 0, 0.5, 0.25], ["Bi", "4c", 0, 0.5, 0], ["Bi", "4e", 0, 0, 0.3457]], "relaxed_in": "r²SCAN+rVV10", "starting_structure": "a calculated one, made by putting other elements into a structure from the Materials Project or the Crystallography Open Database, with its cell estimated from like compounds, by learned potentials and a fit to DFT's volumes"}, "ground_state": {"method": "r²SCAN+rVV10", "program": "our DFT code", "energy_above_hull_meV_per_atom": 0, "magnetic_order": "antiferromagnetic"}, "notes_on_the_results": {"notes": ["Part of Am 6d lies far down, among the s bands, which pull its lower mark down to −11.3 eV, and can pull its centre too, which comes out at −3.76 eV, so neither is given as a value.", "Within 1.5 eV of the Fermi level the density of states, per eV and atom and averaged over about 0.1 eV, is highest (4.82) at −0.70 eV. It stays above half of that from −0.88 to −0.58 eV. Within 1.5 eV of the Fermi level it is lowest (0.22) at +0.35 eV."]}, "run_times": {"this_property": ["Our DFT code, r²SCAN+rVV10 single point with density of states (16 atoms, 192 k-points, 784-point k-mesh for the density of states, spin-polarised): 1.8 min on 16 vCPUs (Intel Xeon)."]}}